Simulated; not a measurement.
{"formula": "CeCd2", "space_group": "P6/mmm", "property": "orbital make-up of the electronic states", "method": {"name": "r²SCAN, with Löwdin's projections of the states", "program": "our DFT code", "known_error": "In our tests on 61 crystals, our DFT code and VASP agreed within 0.05 eV on a centre and 1 point on a share nine times in ten, but another choice of orbitals often changes a share by 10 to 60% of itself, and typically moves a centre by 0.1 eV, or by 0.3 for an early metal's d and 0.7 for a metal's p."}, "notes": ["Our DFT code projects the states on free atoms' orbitals, made orthogonal by Löwdin's method, and our own script averages over energy, so counts and shares are approximate.", "A shell's centre is the mean energy of the middle 80% of its filled states, over all its element's atoms, and its marks are the means around their 10% and 90% points. Its count includes its share of the bonds, so a formally empty shell has one too.", "In our tests against measurement (in arXiv:1505.05245 and arXiv:2007.11150), r²SCAN put the d states of Zn and Cd 1.6 to 3.2 eV too high.", "Energies are from the Fermi level, and states are counted down to −12 eV, or −17 for Ce 5d and Cd 4d. A shell may have gaps between its marks, so its centre is a mean and needn't be a level. Weight in a distant band can pull a mark far out, and the centre too.", "Densities of states are of both spins, and are converged to about 5%, except beside narrow peaks and in dips. Those at the Fermi level are averaged over about 0.1 eV, so beside a steep edge they take in its tail.", "The rest of the states lies in shells that aren't named, such as most elements' outer s, or in no orbital, as between the atoms. Most metals' empty p shells aren't projected on, so their neighbours' counts and shares take in part of that weight.", "The d shell of Ce is wide enough to take in part of the neighbours' states, so its weight in the filled states and at the Fermi level can be too high.", "These states are calculated without spin–orbit coupling, which would split Ce 4f.", "The remaining notes are on the crystal's structure and ground state.", "r²SCAN leaves the 4f electron of trivalent Ce at the Fermi level, which can make an insulator a metal. A partly filled 4f shell has several states in r²SCAN, and a calculation can end in one that is up to 0.1 eV per atom above the lowest.", "r²SCAN can give a metal moments that are too large, or that the real one lacks, and can choose the wrong order."], "caution": "The crystal's structure or ground state is in some doubt; see the notes after the results.", "values": {"filled_shells": {"Ce 5d": {"electrons_per_atom": 2.8, "centre_eV": -1.77, "lower_mark_eV": -4.9, "upper_mark_eV": -0.3}, "Ce 4f": {"electrons_per_atom": 1.2, "centre_eV": -0.49, "lower_mark_eV": -1.0, "upper_mark_eV": -0.2}, "Cd 4d": {"electrons_per_atom": 9.9, "centre_eV": -9.05, "lower_mark_eV": -9.5, "upper_mark_eV": -8.6}}, "states_at_the_fermi_level_per_eV_per_atom": 0.62, "mean_states_per_eV_per_atom_in_ranges_from_the_fermi_level": {"−1.5 to 0 eV": 0.87, "−0.3 to 0 eV": 0.75, "0 to 0.3 eV": 0.93, "0 to 1.5 eV": 2.31}, "shares_at_the_fermi_level_percent": {"Ce 5d": 43, "Ce 4f": 29, "Cd 4d": 1, "the rest": 27}, "states_at_the_fermi_level_per_eV_per_atom_of_its_element": {"Ce 5d": 0.8, "Ce 4f": 0.55, "Cd 4d": 0.008}}, "structure": {"cell": {"a": 5.105, "c": 3.392}, "sites": [["Ce", "1a", 0, 0, 0], ["Cd", "2d", "1/3", "2/3", 0.5]], "relaxed_in": "r²SCAN", "starting_structure": "a calculated one from the Materials Project"}, "ground_state": {"method": "r²SCAN", "program": "our DFT code", "energy_above_hull_meV_per_atom": 0, "magnetic_order": "ferromagnetic", "kind_of_order_is_decided_in_this_method": false}, "notes_on_the_results": {"notes": ["Within 1.5 eV of the Fermi level the density of states, per eV and atom and averaged over about 0.1 eV, is highest (5.51) at +1.40 eV. Within 1.5 eV of the Fermi level it is lowest (0.32) at the lower end of that range.", "The remaining notes are on the crystal's structure and ground state.", "Learned potentials relaxed some other structures of this formula and put them higher, and DFT didn't calculate them, so one may still be lower.", "The magnetic order is undecided, since no other order was obtained on this structure."]}, "run_times": {"this_property": ["Our DFT code, r²SCAN single point with density of states (12 atoms, 180 k-points, 968-point k-mesh for the density of states, spin-polarised): 4.9 min on 16 vCPUs (Intel Xeon)."]}}